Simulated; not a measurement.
{"material": "amorphous SiO₂/largely crystalline HfO₂ with an oxide layer of Pr", "family": "dipole layers between amorphous silica and largely crystalline hafnia", "design": {"dopant": "Pr", "codopant": null, "share": 50}, "added_cations_1e14_per_cm2": {"Pr": 7.26}, "method": "Learned potentials made this structure. NEP89 quenched the two films, and PET-MAD relaxed them, and then, with every mass set to 25 u, melted the middle of the stack at 5000 K, held it at 3200 K for 4.5 ps, cooled it to 1400 K in 9 ps and then to 100 K, and relaxed it. r²SCAN in our DFT code at 500 eV (PAW, Γ point, dipole correction) then relaxed it for up to 12 steps, towards 0.12 eV/Å. Atoms tagged 0 stayed where the potentials put them, and those tagged 2 moved as one body. The undoped stacks' and crystalline oxides' values were calculated beforehand in our DFT code, with the same PAW files. A threshold shift is the vacuum step of a blank, which is the same stack with a layer of HfO₂, less this stack's. The learned potential is poor for open 4f shells, so it melted La in place of Pr, and only the DFT relaxation tells the two apart. There Pr is trivalent, with its 4f electrons held in the core, so their levels are left out of the gap.", "check_against_measurements": "This method missed its check: for six elements, differences between mean shifts were 0.32 V off, where 0.25 was allowed and predicting no change gives 0.44. That supports a large change's direction, and not its size. The other quantities are unchecked. No measured shift was compared for Pr.", "limits": "There is no silicon channel, gate metal or fixed charge, and the layer was put at the interface by hand. The potentials have no explicit long-range electrostatics. PET-MAD's energies favour large dipoles more than r²SCAN's do, so it probably exaggerates differences between layers. The slab's free faces can set its gap. The melt's height is fixed by an assumed volume for each oxide, which the added thickness mostly repeats.", "note": "This is one small glass. Its step scatters from glass to glass by 0.6 to 1.2 V, depending on the layer, so only the mean of many is a prediction. A state's shares are as our DFT code divides it among the atoms, and another division would give other shares.", "caution": "Some of these results are doubtful; see the notes after them.", "zero_of_the_shifts": "The blank only adds HfO₂ to HfO₂, which should shift nothing, yet its vacuum step lies 0.26 ± 0.05 V from that of the stack with no layer, for an unknown cause. So the zero of these shifts is unsure by about that much, and those from the blank were mostly more negative than the measured ones.", "threshold_shift_of_all_cells_V": {"mean": -0.682, "standard_error": 0.071, "cells": 128, "mean_from_the_stack_with_no_layer": -0.417}, "r2SCAN": {"vacuum_step_hafnia_less_silica_eV": -0.615, "slab_gap_eV": 4.294, "highest_filled_state_shares": {"Si": 0.0, "O": 0.95, "Hf": 0.04, "Pr": 0.0}, "lowest_empty_state_shares": {"Si": 0.06, "O": 0.62, "Hf": 0.12, "Pr": 0.2}, "threshold_shift_V": -0.893, "largest_force_left_eV_per_angstrom": 0.061, "dopants": {"Pr": {"effective_coordination_number": 5.05, "oxygen_bond_angstrom": 2.393, "share_of_its_oxygens_on_Si": 0.48, "share_of_its_oxygens_on_Hf": 0.48}}, "Si_O_Si_bridges": 42, "oxygens_on_one_Si": 12, "O_O_bonds": 0}, "structure_from_the_learned_potentials": {"cell_angstrom": [10.5, 10.5, 30.0], "elements": "Si O O O O O O Si O Si O O Si O Si Si O O O O O O O Si O Si Si Si O Si O O Si O Si O O O Si Si O O O O O O Si Si O O O O O O Si Si O O O O O Si Si O O O O Si O Si O Si O Hf Hf O Hf Hf Hf O O Hf Hf O O Hf Hf O Hf O O O O O O O Hf O Hf Hf O O O Hf O O O O O O Hf O O Hf O O O Hf O O O Hf O O O Hf O Hf O O O O O O O Hf Hf O Hf Hf O O O O Pr O Pr Pr Pr O O Pr O O Pr O O Pr Pr O O O O O", "tags": "00010101010100010110011010101001110000010110100111100011001011001011111012222121222122121121212221111221221122111111122222211221112121211221211111111111111111111111", "positions_angstrom": [[4.192, 7.309, 6.486], [10.113, 2.678, 7.162], [5.676, 0.878, 5.364], [4.404, 4.796, 12.636], [7.445, 2.252, 6.87], [7.245, 3.224, 13.515], [2.158, 2.069, 6.641], [3.406, 8.553, 11.234], [2.629, 6.923, 6.259], [3.684, 0.172, 13.343], [1.363, 6.406, 8.587], [2.032, 8.007, 10.512], [7.486, 5.762, 8.821], [6.693, 7.176, 8.708], [5.198, 10.013, 6.183], [9.501, 1.432, 10.478], [8.448, 8.192, 6.62], [7.865, 5.421, 10.365], [8.844, 5.81, 12.779], [10.499, 6.681, 6.219], [5.989, 3.708, 5.496], [2.428, 5.452, 10.948], [3.134, 8.469, 16.689], [3.377, 1.341, 7.437], [0.604, 1.62, 10.396], [1.363, 6.176, 6.959], [7.853, 9.132, 15.81], [5.959, 2.256, 6.247], [0.74, 1.625, 20.612], [1.162, 3.162, 7.323], [6.44, 9.789, 7.205], [4.258, 0.522, 16.365], [1.438, 6.509, 10.173], [0.038, 6.001, 10.779], [8.837, 1.728, 7.467], [5.156, 6.067, 6.127], [8.263, 9.516, 9.023], [6.666, 4.734, 7.867], [5.213, 7.354, 9.324], [3.052, 9.944, 16.054], [4.788, 8.552, 5.58], [7.03, 9.561, 11.644], [4.895, 6.031, 10.23], [4.737, 2.256, 7.347], [7.967, 0.736, 13.474], [1.644, 3.34, 8.878], [6.424, 5.077, 6.273], [6.842, 10.103, 13.184], [9.377, 10.427, 11.051], [5.329, 0.193, 13.325], [7.277, 0.106, 16.336], [8.926, 6.031, 8.137], [8.643, 1.626, 9.075], [3.774, 10.405, 6.853], [3.919, 5.79, 11.538], [9.013, 6.246, 11.274], [4.245, 7.67, 8.084], [7.83, 5.786, 5.772], [4.746, 8.586, 10.299], [1.404, 4.589, 6.636], [1.651, 0.25, 16.311], [8.302, 9.303, 10.636], [8.938, 6.659, 6.627], [8.978, 0.225, 6.855], [9.439, 9.364, 15.759], [2.813, 1.052, 8.934], [3.221, 9.534, 14.442], [2.07, 2.128, 9.869], [2.894, 2.604, 11.116], [8.491, 2.281, 13.255], [8.773, 7.814, 10.956], [8.029, 9.513, 7.413], [5.964, 1.79, 18.925], [9.511, 1.498, 24.209], [4.263, 9.331, 23.108], [0.764, 7.892, 24.632], [6.012, 1.496, 24.209], [9.559, 5.611, 20.541], [9.511, 6.747, 24.208], [4.253, 6.901, 20.864], [2.513, 8.215, 22.815], [7.761, 9.334, 23.111], [2.513, 6.744, 24.205], [0.589, 3.052, 17.042], [0.759, 5.452, 24.575], [0.762, 4.081, 23.106], [9.569, 0.303, 20.445], [7.757, 5.454, 24.581], [2.442, 0.456, 20.483], [7.467, 8.034, 16.961], [7.763, 2.646, 24.635], [9.786, 2.542, 14.237], [6.012, 2.967, 22.82], [4.662, 3.145, 17.109], [7.763, 7.896, 24.636], [4.262, 7.893, 24.634], [7.761, 4.084, 23.109], [0.762, 4.328, 20.936], [7.547, 8.488, 19.032], [5.982, 0.461, 20.564], [7.781, 1.566, 20.65], [2.512, 2.964, 22.814], [4.26, 2.643, 24.634], [4.196, 8.33, 19.374], [7.757, 0.205, 24.584], [9.5, 0.245, 22.624], [9.471, 4.368, 18.934], [9.318, 9.486, 18.824], [0.765, 2.643, 24.633], [2.508, 0.24, 22.623], [2.463, 5.788, 20.411], [6.073, 4.358, 19.061], [2.536, 1.889, 18.798], [5.984, 1.534, 16.979], [9.54, 1.735, 18.824], [3.72, 7.302, 12.29], [0.596, 6.765, 20.057], [0.763, 9.331, 23.107], [9.511, 8.219, 22.82], [6.007, 0.244, 22.624], [0.759, 0.202, 24.576], [4.262, 4.082, 23.107], [2.509, 5.49, 22.622], [5.886, 9.674, 18.946], [4.286, 4.381, 20.916], [6.012, 6.744, 24.208], [6.006, 5.493, 22.622], [5.997, 5.751, 20.531], [2.644, 9.634, 19.024], [4.232, 1.626, 20.707], [4.263, 0.202, 24.579], [7.758, 4.35, 20.974], [6.013, 8.217, 22.82], [4.3, 9.595, 21.012], [9.5, 5.494, 22.623], [7.853, 3.019, 19.234], [0.784, 3.056, 19.156], [9.512, 2.968, 22.82], [2.512, 1.495, 24.207], [4.196, 3.104, 19.287], [4.262, 5.451, 24.578], [7.966, 6.83, 20.145], [7.681, 9.538, 20.911], [0.729, 9.658, 20.986], [6.186, 5.634, 16.976], [3.19, 9.98, 11.93], [10.052, 4.862, 15.751], [1.517, 3.256, 12.715], [2.651, 2.544, 16.103], [5.837, 7.092, 18.893], [1.787, 4.419, 14.61], [9.659, 1.066, 16.453], [2.838, 6.961, 18.808], [7.616, 2.733, 17.14], [0.974, 8.189, 18.033], [7.122, 8.924, 14.313], [4.852, 5.969, 15.259], [2.832, 6.75, 14.93], [6.638, 5.34, 13.519], [7.837, 5.388, 15.521], [9.048, 2.436, 11.683], [2.509, 4.34, 18.987], [2.949, 1.555, 13.75], [0.877, 6.616, 16.288]]}, "structure_after_r2SCAN": {"cell_angstrom": [10.5, 10.5, 30.0], "elements": "Si O O O O O O Si O Si O O Si O Si Si O O O O O O O Si O Si Si Si O Si O O Si O Si O O O Si Si O O O O O O Si Si O O O O O O Si Si O O O O O Si Si O O O O Si O Si O Si O Hf Hf O Hf Hf Hf O O Hf Hf O O Hf Hf O Hf O O O O O O O Hf O Hf Hf O O O Hf O O O O O O Hf O O Hf O O O Hf O O O Hf O O O Hf O Hf O O O O O O O Hf Hf O Hf Hf O O O O Pr O Pr Pr Pr O O Pr O O Pr O O Pr Pr O O O O O", "tags": "00010101010100010110011010101001110000010110100111100011001011001011111012222121222122121121212221111221221122111111122222211221112121211221211111111111111111111111", "positions_angstrom": [[4.192, 7.309, 6.486], [10.113, 2.678, 7.162], [5.676, 0.878, 5.364], [4.524, 4.762, 12.569], [7.445, 2.252, 6.87], [7.231, 3.103, 13.604], [2.158, 2.069, 6.641], [3.397, 8.504, 11.232], [2.629, 6.923, 6.259], [3.698, 0.099, 13.31], [1.363, 6.406, 8.587], [2.02, 7.962, 10.523], [7.486, 5.762, 8.821], [6.693, 7.176, 8.708], [5.198, 10.013, 6.183], [9.499, 1.426, 10.475], [8.448, 8.192, 6.62], [7.868, 5.412, 10.358], [8.857, 5.797, 12.759], [10.499, 6.681, 6.219], [5.989, 3.708, 5.496], [2.454, 5.406, 10.935], [3.259, 8.417, 16.648], [3.377, 1.341, 7.437], [0.603, 1.672, 10.432], [1.363, 6.176, 6.959], [7.873, 9.081, 15.735], [5.959, 2.256, 6.247], [0.733, 1.582, 20.467], [1.162, 3.162, 7.323], [6.44, 9.789, 7.205], [4.271, 0.497, 16.254], [1.449, 6.457, 10.177], [0.049, 5.936, 10.764], [8.837, 1.728, 7.467], [5.156, 6.067, 6.127], [8.263, 9.516, 9.023], [6.666, 4.734, 7.867], [5.213, 7.354, 9.324], [3.091, 9.881, 16.0], [4.788, 8.552, 5.58], [7.054, 9.521, 11.607], [4.894, 6.014, 10.188], [4.737, 2.256, 7.347], [7.998, 0.652, 13.449], [1.644, 3.34, 8.878], [6.424, 5.077, 6.273], [6.851, 10.045, 13.147], [9.418, 10.411, 11.024], [5.338, 0.148, 13.281], [7.3, 0.06, 16.262], [8.926, 6.031, 8.137], [8.643, 1.626, 9.075], [3.774, 10.405, 6.853], [3.95, 5.738, 11.51], [9.032, 6.224, 11.256], [4.245, 7.67, 8.084], [7.83, 5.786, 5.772], [4.744, 8.57, 10.309], [1.404, 4.589, 6.636], [1.662, 0.137, 16.246], [8.342, 9.28, 10.625], [8.938, 6.659, 6.627], [8.978, 0.225, 6.855], [9.457, 9.302, 15.679], [2.813, 1.052, 8.934], [3.238, 9.443, 14.388], [2.082, 2.137, 9.873], [2.927, 2.599, 11.102], [8.48, 2.205, 13.242], [8.835, 7.795, 10.919], [8.029, 9.513, 7.413], [5.961, 1.724, 18.746], [9.488, 1.461, 24.048], [4.24, 9.294, 22.946], [0.741, 7.855, 24.471], [5.989, 1.459, 24.048], [9.536, 5.561, 20.38], [9.488, 6.71, 24.046], [4.222, 6.859, 20.708], [2.49, 8.178, 22.654], [7.738, 9.297, 22.95], [2.489, 6.707, 24.044], [0.573, 2.981, 16.918], [0.736, 5.415, 24.413], [0.739, 4.044, 22.945], [9.56, 0.236, 20.293], [7.734, 5.417, 24.42], [2.437, 0.415, 20.327], [7.465, 7.97, 16.861], [7.74, 2.609, 24.474], [9.822, 2.451, 14.172], [5.989, 2.93, 22.658], [4.669, 3.133, 16.955], [7.74, 7.859, 24.474], [4.238, 7.856, 24.472], [7.737, 4.047, 22.948], [0.735, 4.292, 20.778], [7.538, 8.433, 18.921], [5.958, 0.406, 20.399], [7.755, 1.509, 20.502], [2.489, 2.927, 22.653], [4.237, 2.606, 24.472], [4.162, 8.279, 19.196], [7.734, 0.168, 24.422], [9.477, 0.208, 22.463], [9.455, 4.317, 18.766], [9.325, 9.406, 18.685], [0.741, 2.606, 24.472], [2.484, 0.203, 22.462], [2.429, 5.746, 20.246], [6.068, 4.296, 18.919], [2.53, 1.848, 18.633], [6.01, 1.552, 16.8], [9.527, 1.664, 18.69], [3.724, 7.248, 12.283], [0.543, 6.721, 19.854], [0.739, 9.294, 22.946], [9.488, 8.182, 22.658], [5.984, 0.207, 22.462], [0.736, 0.165, 24.415], [4.239, 4.045, 22.945], [2.486, 5.453, 22.461], [5.878, 9.604, 18.814], [4.265, 4.34, 20.751], [5.989, 6.708, 24.047], [5.983, 5.456, 22.46], [5.957, 5.704, 20.381], [2.612, 9.6, 18.874], [4.23, 1.592, 20.544], [4.239, 0.165, 24.418], [7.749, 4.286, 20.816], [5.99, 8.18, 22.659], [4.266, 9.555, 20.846], [9.476, 5.457, 22.461], [7.841, 2.961, 19.103], [0.77, 3.005, 19.023], [9.488, 2.932, 22.658], [2.489, 1.458, 24.045], [4.195, 3.062, 19.132], [4.238, 5.414, 24.417], [7.93, 6.766, 20.015], [7.674, 9.489, 20.76], [0.716, 9.613, 20.828], [6.296, 5.604, 16.9], [3.174, 9.942, 11.901], [10.153, 4.817, 15.68], [1.494, 3.08, 12.738], [2.657, 2.447, 16.052], [5.819, 7.038, 18.756], [1.86, 4.367, 14.544], [9.64, 1.03, 16.356], [2.795, 6.91, 18.667], [7.644, 2.712, 16.993], [0.95, 8.185, 17.881], [7.113, 8.857, 14.258], [4.975, 5.925, 15.174], [2.919, 6.71, 14.879], [6.691, 5.256, 13.519], [7.953, 5.366, 15.471], [8.986, 2.41, 11.667], [2.492, 4.286, 18.835], [2.942, 1.471, 13.734], [0.941, 6.608, 16.166]]}, "notes_on_the_results": {"known_limit": "Where our DFT code holds a lanthanide's 4f shell in the core, it uses pslibrary's PAW files with an added f projector. That projector was set by agreement with VASP, so a repeat in VASP isn't wholly independent. "}, "run_times": ["melt and quench of 2 cells with the learned potential PET-MAD, 64 runs (164 atoms): 1,977 to 4,476 s each on 4 vCPUs (AMD EPYC, Intel Xeon).", "r²SCAN relaxation in our DFT code, 128 runs (164 atoms): 141 to 1,120 s each on 16 vCPUs (AMD EPYC, Intel Xeon).", "HSE06 single point in our DFT code, 4 runs (164 atoms): 504 to 854 s each on 16 vCPUs (AMD EPYC, Intel Xeon)."]}